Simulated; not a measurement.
{"formula": "Sr2Pt4AgSb3", "space_group": "P-4m2", "property": "relaxed structure and formation energy", "method": {"name": "r²SCAN", "program": "our DFT code", "known_error": "On compounds other than oxides and halides in our tests, it missed measured formation enthalpies by 0.06 eV per atom and volumes by 1.6% on average. Its competing phases and elements may have used any of our builds. Put on one zero, their energies agreed within 0.13 meV per atom in nine of ten, but about one magnetic run in fifty ended in another state."}, "notes": ["A learned potential took the relaxation's first steps, and DFT finished it. No distortion of lower symmetry was looked for, except any that an order of spins or orbitals brings, so the crystal may be unstable against one.", "The values with spin–orbit coupling rest on a further run, with no atom moved. All the others leave it out. In our tests on six compounds, our DFT code and VASP differed by 0.01 eV per atom on average in the coupling's effect on the formation energy.", "The hull is built from a list of measured and predicted phases of these elements, in the same method. Most of those were relaxed by a learned potential and then loosely by DFT, which in a few left the potential's cell as it was.", "In our tests the cohesive energies of 22 transition metals missed by 0.4 eV per atom on average, and a compound carries its elements' errors in proportion.", "The states at the Fermi level are averaged over about 0.1 eV.", "A label such as Pt1 counts that element's sites, in the structure's order.", "The formation energy is relative to fcc Sr (ferromagnetic in r²SCAN, unlike the real metal; the moments lower that metal by about 8 meV per Sr atom), fcc Pt, fcc Ag and rhombohedral Sb.", "Our list of phases has no other structure of this formula, so none was compared."], "structure": {"cell": {"a": 4.644, "c": 10.552}, "sites": [["Sr", "2g", 0, 0.5, 0.2515], ["Pt", "1a", 0, 0, 0], ["Pt", "1b", 0.5, 0.5, 0], ["Pt", "2g", 0, 0.5, 0.6289], ["Ag", "1c", 0.5, 0.5, 0.5], ["Sb", "1d", 0, 0, 0.5], ["Sb", "2g", 0, 0.5, 0.8731]], "relaxed_in": "r²SCAN", "before_relaxation": {"source": "a calculated one from the Alexandria database", "space_group": "P-4m2", "cell": {"a": 4.686, "c": 10.599}, "sites": [["Sr", "2g", 0, 0.5, 0.2515], ["Pt", "1a", 0, 0, 0], ["Pt", "1b", 0.5, 0.5, 0], ["Pt", "2g", 0, 0.5, 0.6297], ["Ag", "1c", 0.5, 0.5, 0.5], ["Sb", "1d", 0, 0, 0.5], ["Sb", "2g", 0, 0.5, 0.8739]]}}, "values": {"formation_energy_eV_per_atom": -0.789, "energy_above_hull_meV_per_atom": 0, "cohesive_energy_eV_per_atom": 4.47, "band_gap_eV": 0.0, "states_at_fermi_level_per_eV_per_atom": 0.37, "unenhanced_sommerfeld_coefficient_mJ_per_K2_per_mol_of_atoms": 0.87, "density_g_per_cm3": 10.42, "volume_Å3_per_atom": 22.76, "magnetic_order": "none", "formation_energy_with_spin_orbit_eV_per_atom": -0.755, "band_gap_with_spin_orbit_eV": 0.0, "states_at_fermi_level_with_spin_orbit_per_eV_per_atom": 0.38, "dimensions_of_bonding": 3, "is_polar": false, "nearest_neighbours_Å": {"Pt–Sb": 2.58, "Pt–Ag": 2.69, "Sr–Ag": 3.5}, "neighbours": {"Sr": "2 Ag at 3.50 Å, 6 Sb (2 at 3.50 and 4 at 3.54 Å) and 8 Pt (4 at 3.52 and 4 at 3.53 Å) [1 more Sb at 3.99 Å]", "Pt1 and Pt2": "4 Sb at 2.68 Å, 4 Pt at 3.28 Å and 4 Sr at 3.53 Å", "Pt3": "3 Sb (1 at 2.58 and 2 at 2.69 Å), 2 Ag at 2.69 Å and 4 Sr at 3.52 Å", "Ag": "4 Pt at 2.69 Å, 4 Sb at 3.28 Å and 4 Sr at 3.50 Å [distorted cuboctahedron]", "Sb1": "4 Pt at 2.69 Å, 4 Ag at 3.28 Å and 4 Sr at 3.50 Å [distorted cuboctahedron]", "Sb2": "5 Pt (1 at 2.58 and 4 at 2.68 Å) and 4 Sr at 3.54 Å [1 more Sr at 3.99 Å]"}, "lowest_mixture_of_other_formulas": [{"formula": "SrPt4Sb6", "space_group": "C2/c", "share_of_atoms": 0.356, "formation_energy_eV_per_atom": -0.691, "structure_is_by_analogy": true}, {"formula": "SrPtSb", "space_group": "I4_1md", "share_of_atoms": 0.318, "formation_energy_eV_per_atom": -1.09, "structure_is_from": "Alexandria"}, {"formula": "Sr3Pt8Ag", "space_group": "R3m", "share_of_atoms": 0.247, "formation_energy_eV_per_atom": -0.76, "structure_is_from": "Alexandria"}, {"formula": "Ag", "share_of_atoms": 0.079}], "energy_above_that_mixture_meV_per_atom": -9}, "notes_on_the_results": {"notes": ["The relaxed crystal is itself among the listed phases, one from Alexandria.", "No lower state came from starting with parallel or opposed spins."]}, "run_times": {"relaxation_and_ground_state": ["The learned potential PET-MAD, first guess at the structure, which DFT may not use (10 atoms): 12 s on 4 vCPUs (Intel Xeon).", "Our DFT code, r²SCAN single point, 7 runs (10 atoms): from 14 s (144 k-points, light settings) to 25 s (384 k-points) on 4 vCPUs (AMD EPYC), summing to 2.4 min.", "Our DFT code, r²SCAN single point, 3 runs (20 atoms, 72 k-points, spin-polarised, light settings): 15 to 32 s each on 16 vCPUs (AMD EPYC), summing to 76 s.", "Our DFT code, r²SCAN relaxation (10 atoms, 192 k-points, 6 steps): 12 s on 16 vCPUs (AMD EPYC).", "Our DFT code, r²SCAN single point with band energies (10 atoms, 196 k-points, bands at 121 k-points): 16 s on 16 vCPUs (AMD EPYC).", "Our DFT code, r²SCAN single point with density of states (10 atoms, 147 k-points, 1,176-point k-mesh for the density of states): 15 s on 16 vCPUs (AMD EPYC).", "Our DFT code, r²SCAN+SOC single point with density of states (10 atoms, 147 k-points, 1,176-point k-mesh for the density of states): 45 s on 16 vCPUs (AMD EPYC).", "Together these used 54 vCPU-minutes."]}}